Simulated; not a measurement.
{"formula": "Ca3AuN", "space_group": "Pnma", "property": "orbital make-up of the electronic states", "method": {"name": "r²SCAN, with Löwdin's projections of the states", "program": "our DFT code", "known_error": "In our tests on 61 crystals, our DFT code and VASP agreed within 0.05 eV on a centre and 1 point on a share nine times in ten, but another choice of orbitals often changes a share by 10 to 60% of itself, and typically moves a centre by 0.1 eV, or by 0.3 for an early metal's d and 0.7 for a metal's p."}, "notes": ["Our DFT code projects the states on free atoms' orbitals, made orthogonal by Löwdin's method, and our own script averages over energy, so counts and shares are approximate.", "A shell's centre is the mean energy of the middle 80% of its filled states, over all its element's atoms, and its marks are the means around their 10% and 90% points. Its count includes its share of the bonds, so a formally empty shell has one too.", "What a shell has below the lowest energy that is counted, as in the 2s bands of N, O and F, is left out, so its count can be short.", "Energies are from the Fermi level, and states are counted down to −12 eV. A shell may have gaps between its marks, so its centre is a mean and needn't be a level. Weight in a distant band can pull a mark far out, and the centre too.", "Densities of states are of both spins, and are converged to about 5%, except beside narrow peaks and in dips. Those at the Fermi level are averaged over about 0.1 eV, so beside a steep edge they take in its tail.", "The empty d shell of Ca is projected on for the shares, and not for the counts.", "The d shell of Ca is wide enough to take in part of the neighbours' states, so its weight at the Fermi level can be too high.", "These states are calculated without spin–orbit coupling, which would split Au 5d."], "caution": "Some of these results are doubtful; see the notes after them.", "structure": {"cell": {"a": 6.793, "b": 9.611, "c": 6.797}, "sites": [["Ca", "4c", 0.0017, 0.25, 0.033], ["Ca", "8d", 0.235, 0.0168, 0.735], ["Au", "4c", 0.4926, 0.25, 0.9982], ["N", "4a", 0, 0, 0]], "relaxed_in": "r²SCAN", "starting_structure": "a calculated one from the Alexandria database"}, "values": {"filled_shells": {"Au 5d": {"electrons_per_atom": 9.9, "centre_eV": -4.53, "lower_mark_eV": -4.7, "upper_mark_eV": -4.3}, "N 2p": {"electrons_per_atom": 4.9, "centre_eV": -2.06, "lower_mark_eV": -2.8, "upper_mark_eV": -1.3}}, "states_at_the_fermi_level_per_eV_per_atom": 0.53, "mean_states_per_eV_per_atom_in_ranges_from_the_fermi_level": {"−1.5 to 0 eV": 0.34, "−0.3 to 0 eV": 0.53, "0 to 0.3 eV": 0.53, "0 to 1.5 eV": 0.51}, "shares_at_the_fermi_level_percent": {"Ca 3d": 43, "N 2p": 7, "Au 5d": 1, "the rest": 49}, "states_at_the_fermi_level_per_eV_per_atom_of_its_element": {"Ca 3d": 0.38, "Au 5d": 0.026, "N 2p": 0.18}}, "ground_state": {"method": "r²SCAN", "program": "our DFT code", "energy_above_hull_meV_per_atom": 30, "magnetic_order": "none"}, "notes_on_the_results": {"notes": ["Within 1.5 eV of the Fermi level the density of states, per eV and atom and averaged over about 0.1 eV, is highest (0.82) at +1.05 eV. It stays above half of that from +0.43 to +1.23 eV. Within 1.5 eV of the Fermi level it is lowest (0.074) at −1.20 eV.", "The rest of the states lies in shells that aren't named, such as most elements' outer s, or in no orbital, as between the atoms. At the Fermi level it is so large that the named shells are a poor description. Most metals' empty p shells aren't projected on, so their neighbours' counts and shares take in part of that weight.", "The remaining notes are on the crystal's structure and ground state.", "Spin–orbit coupling takes the ground state's density of states at the Fermi level from 0.53 to 0.39 per eV per atom."]}, "run_times": {"this_property": ["Our DFT code, r²SCAN single point with density of states, 2 runs (20 atoms, 144 k-points, 700-point k-mesh for the density of states): 87 s to 1.9 min each on 16 vCPUs (Intel Xeon).", "Of these, the runs added for the analysis of the shells (methods run: r²SCAN) used 30 vCPU-minutes.", "Of these, the runs added for the analysis of the Fermi level (methods run: r²SCAN) used 23 vCPU-minutes.", "A calculation may also rest on runs that weren't added for it."]}}